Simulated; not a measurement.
{"material": "amorphous In₇₉Si₂₁ oxide", "family": "amorphous oxide semiconductors", "design": {"base": "In", "second": "Si", "second_percent": 21, "third": null, "third_percent": 0, "fourth": null, "fourth_percent": 0}, "nominal_atomic_percent": {"In": 30.33, "O": 61.61, "Si": 8.06}, "method": "One cell of this glass, which learned potentials quenched from the melt and DFT then relaxed. One cell's values scatter about the glass's. Springs kept the hot anions from pairing. So fast a quench leaves more disorder than a real glass has, and the composition may really crystallise or unmix. VASP then calculated the cells in r²SCAN+rVV10 at one k-point, without spin. A cell counts as relaxed if no force is over 0.15 eV/Å. A learned potential proposes how the ions follow a strain or a field, and directions in which it slides are pinned. That can leave one cell's modulus a fifth too high. The moduli are Voigt's averages, an upper bound. Neighbours are counted within 1.32 times the cation's usual distance to its three nearest anions, and their means are over the cations. The mean bond length averages each kind of bond's median. The formation energy is from the elements' crystals and molecules, whose runs had their own cutoff and k-meshes, with no correction. The electrons' responses are plain r²SCAN's. ε∞ is from our DFT code, by perturbation theory on a 3×3×3 mesh, with the cells as VASP had relaxed them. The ions' part of κ is VASP's, with Born charges from a finite field at one k-point. The spectrum is VASP's, of independent electrons on a 3×3×3 mesh, with the empty bands raised by HSE06's shift. Tauc's line is fitted where α is 30,000 to 200,000 per cm, and no gap is given where it ends well below the cells' lowest transitions. The index is at 633 nm, from our DFT code's ε∞, with that spectrum's dispersion.", "check_against_measurements": {"summary": "Against measurements on dense films and bulk glasses of oxides and oxynitrides, this method's mean error, and its root-mean-square error in a change, were: density 1% low and 5% (45 cases); Young's modulus 18% low and 21% (29 cases); index 1% high and 3% (34 cases); dielectric constant κ 3% low and 37% (76 cases); Tauc gap 13% low and 23% (31 cases, and 1 with no value). Over amorphous materials of all sorts, they were 1% high and 2% for 50 bond lengths, and 1% high and 13% for 53 coordination numbers. No formation energy or thermal conductivity was compared. Those cases had ε∞ from VASP's finite field at one k-point, so the index and κ with our DFT code's ε∞ haven't been compared with measurements.", "properties": {"density": {"bar": "met", "least_change_taken_as_resolved": "12%"}, "Young's modulus": {"bar": "missed, with an error in a change of 21% (23% among films), against a bar of 11% and 64% for predicting no change", "least_change_taken_as_resolved": "26%"}, "refractive index": {"bar": "missed, with an error in a change of 4.1% among films, against a bar of 3.5% and 19% for predicting no change", "least_change_taken_as_resolved": "7%"}, "dielectric constant κ": {"bar": "missed, with an error in a change of 37% (45% among films), against a bar of 15% and 90% for predicting no change", "least_change_taken_as_resolved": "57%"}, "mean bond length": {"bar": "missed, with an error in a change of 2.7% among films, against a bar of 2% and 22% for predicting no change", "least_change_taken_as_resolved": "4%"}, "mean coordination number": {"bar": "missed, with an error in a change of 13% (15% among films), against a bar of 10% and 69% for predicting no change", "least_change_taken_as_resolved": "17%"}}}, "atoms_in_the_cell": {"In": 30, "O": 61, "Si": 8}, "density_g_per_cm3": 6.06, "youngs_modulus_gpa": 90.99, "mean_coordination": 5.237, "mean_bond_length_angstrom": 2.071, "formation_energy_ev_per_atom": -2.045, "static_dielectric_constant": 13.75, "refractive_index": 2.056, "bulk_modulus_gpa": 83.68, "shear_modulus_gpa": 34.498, "electronic_dielectric_constant": 4.02, "hse06_gap_between_levels_at_gamma_ev": 2.189, "failures": [], "structure_from_the_learned_potential": {"cubic_cell_side_angstrom": 10.881, "positions_angstrom": {"In": [[8.955, 7.849, 4.014], [2.88, 5.255, 1.99], [1.786, 7.868, 3.939], [1.681, 2.097, 0.847], [10.31, 4.293, 9.438], [5.697, 2.451, 3.529], [2.431, 9.91, 10.774], [2.41, 8.52, 7.417], [9.98, 2.717, 6.66], [8.578, 10.041, 7.393], [6.478, 10.515, 1.739], [4.801, 2.253, 0.294], [3.699, 1.306, 6.535], [9.459, 10.233, 0.009], [1.838, 6.487, 10.115], [8.617, 6.66, 7.466], [5.01, 4.173, 8.338], [5.916, 9.688, 5.048], [0.373, 10.453, 2.621], [7.256, 4.67, 0.854], [7.719, 1.885, 9.716], [0.205, 5.603, 5.696], [10.409, 5.286, 2.179], [7.64, 4.888, 4.413], [3.584, 4.568, 5.017], [0.974, 2.591, 3.929], [5.455, 6.961, 3.223], [9.059, 2.378, 1.859], [8.688, 0.153, 4.411], [3.541, 10.633, 3.141]], "O": [[8.946, 0.252, 9.109], [9.355, 9.592, 2.928], [6.798, 0.511, 3.669], [4.018, 2.491, 4.77], [1.935, 4.422, 3.729], [4.257, 10.733, 7.924], [5.868, 7.267, 10.203], [1.768, 4.376, 6.554], [4.503, 9.661, 10.444], [8.149, 2.559, 7.672], [6.59, 6.297, 7.57], [8.633, 4.262, 2.642], [3.412, 7.04, 0.661], [4.816, 0.918, 1.992], [7.952, 9.236, 5.316], [10.067, 1.313, 3.386], [5.574, 4.693, 3.974], [5.58, 2.54, 7.112], [7.431, 2.826, 5.143], [7.478, 6.683, 3.162], [0.454, 2.651, 8.221], [10.846, 6.766, 3.658], [3.436, 6.554, 3.584], [8.194, 0.803, 0.867], [4.307, 7.844, 7.648], [1.929, 1.115, 2.765], [4.461, 5.394, 6.67], [8.932, 6.194, 5.41], [5.878, 0.897, 9.866], [8.906, 6.061, 0.714], [5.334, 9.118, 2.973], [10.362, 3.723, 4.932], [6.199, 3.569, 9.991], [1.437, 10.28, 7.247], [4.025, 10.511, 5.153], [1.608, 7.224, 5.924], [8.921, 3.376, 10.652], [1.117, 5.82, 1.065], [10.029, 0.486, 6.159], [6.584, 2.851, 1.675], [1.526, 1.436, 5.676], [1.552, 4.554, 9.304], [4.057, 5.468, 9.676], [10.542, 6.388, 9.592], [8.291, 7.634, 9.558], [2.987, 1.073, 10.582], [3.226, 2.844, 8.052], [1.868, 8.416, 9.437], [3.316, 3.452, 1.131], [0.51, 0.103, 0.548], [2.156, 9.241, 2.296], [9.686, 8.368, 7.306], [5.586, 7.551, 5.373], [9.79, 4.868, 7.49], [10.237, 8.397, 0.404], [5.443, 5.68, 1.254], [7.392, 9.204, 0.432], [0.166, 3.207, 1.73], [6.513, 9.459, 8.779], [0.841, 9.854, 4.665], [7.122, 0.49, 6.42]], "Si": [[5.163, 10.446, 9.195], [5.244, 6.849, 6.813], [0.77, 0.001, 5.941], [6.907, 8.428, 9.995], [1.803, 3.602, 7.982], [7.017, 2.114, 6.568], [9.528, 7.167, 10.577], [4.706, 6.383, 10.833]]}}, "structure_relaxed_by_dft": {"cubic_cell_side_angstrom": 10.837, "positions_angstrom": {"In": [[8.918, 7.825, 3.996], [2.899, 5.228, 1.961], [1.806, 7.858, 3.926], [1.646, 2.043, 0.776], [10.255, 4.276, 9.424], [5.688, 2.444, 3.524], [2.511, 9.734, 0.027], [2.514, 8.6, 7.386], [9.904, 2.739, 6.619], [8.572, 9.972, 7.353], [6.437, 10.447, 1.743], [4.765, 2.226, 0.295], [3.631, 1.273, 6.536], [9.418, 10.191, 0.007], [1.847, 6.465, 10.027], [8.62, 6.642, 7.434], [4.959, 4.146, 8.324], [5.875, 9.652, 5.067], [0.344, 10.427, 2.597], [7.194, 4.693, 0.866], [7.672, 1.872, 9.672], [0.244, 5.619, 5.668], [10.389, 5.286, 2.156], [7.637, 4.856, 4.393], [3.569, 4.521, 5.003], [0.944, 2.612, 3.88], [5.434, 6.945, 3.221], [9.02, 2.379, 1.811], [8.636, 0.173, 4.386], [3.503, 10.673, 3.184]], "O": [[8.891, 0.229, 9.065], [9.282, 9.568, 2.897], [6.74, 0.504, 3.679], [3.979, 2.431, 4.739], [1.921, 4.433, 3.709], [4.17, 10.597, 7.914], [5.96, 7.128, 10.176], [1.772, 4.352, 6.543], [4.599, 9.556, 10.456], [8.082, 2.543, 7.652], [6.604, 6.217, 7.536], [8.612, 4.259, 2.619], [3.407, 7.147, 0.623], [4.803, 0.922, 1.998], [7.913, 9.199, 5.294], [10.007, 1.338, 3.365], [5.558, 4.653, 3.981], [5.507, 2.524, 7.061], [7.419, 2.788, 5.132], [7.452, 6.651, 3.111], [0.42, 2.613, 8.183], [10.821, 6.771, 3.64], [3.426, 6.533, 3.559], [8.122, 0.797, 0.849], [4.353, 7.794, 7.67], [1.9, 1.134, 2.742], [4.445, 5.354, 6.652], [8.906, 6.176, 5.379], [5.823, 0.905, 9.763], [8.881, 6.027, 0.657], [5.297, 9.09, 2.993], [10.311, 3.755, 4.899], [6.145, 3.571, 9.959], [1.422, 10.288, 7.221], [3.941, 10.403, 5.193], [1.667, 7.232, 5.919], [8.857, 3.361, 10.606], [1.146, 5.848, 1.053], [9.959, 0.502, 6.127], [6.551, 2.86, 1.666], [1.494, 1.46, 5.634], [1.533, 4.498, 9.296], [3.998, 5.488, 9.638], [10.527, 6.378, 9.514], [8.315, 7.67, 9.486], [3.008, 0.949, 10.587], [3.192, 2.789, 8.065], [1.901, 8.409, 9.385], [3.258, 3.423, 1.074], [0.463, 0.14, 0.552], [2.165, 9.241, 2.272], [9.716, 8.324, 7.192], [5.577, 7.509, 5.364], [9.751, 4.836, 7.467], [10.24, 8.367, 0.42], [5.33, 5.653, 1.28], [7.378, 9.137, 0.458], [0.166, 3.214, 1.663], [6.501, 9.401, 8.729], [0.819, 9.831, 4.632], [7.037, 0.457, 6.425]], "Si": [[5.146, 10.367, 9.161], [5.256, 6.794, 6.803], [0.74, 0.025, 5.911], [6.895, 8.386, 9.959], [1.772, 3.556, 7.965], [6.956, 2.084, 6.551], [9.526, 7.158, 10.515], [4.673, 6.405, 10.788]]}}, "run_times": ["r²SCAN response to a field in our DFT code, 4 runs (99 atoms): 28 to 33 s each on one H100."]}